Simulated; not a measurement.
{"formula": "Pd8Cu3", "space_group": "C2/m", "property": "orbital make-up of the electronic states", "method": {"name": "r²SCAN, with Löwdin's projections of the states", "program": "our DFT code", "known_error": "In our tests on 61 crystals, our DFT code and VASP agreed within 0.05 eV on a centre and 1 point on a share nine times in ten, but another choice of orbitals often changes a share by 10 to 60% of itself, and typically moves a centre by 0.1 eV, or by 0.3 for an early metal's d and 0.7 for a metal's p."}, "notes": ["Our DFT code projects the states on free atoms' orbitals, made orthogonal by Löwdin's method, and our own script averages over energy, so counts and shares are approximate.", "A shell's centre is the mean energy of the middle 80% of its filled states, over all its element's atoms, and its marks are the means around their 10% and 90% points. Its count includes its share of the bonds, so a formally empty shell has one too.", "Energies are from the Fermi level, and states are counted down to −12 eV. A shell may have gaps between its marks, so its centre is a mean and needn't be a level. Weight in a distant band can pull a mark far out, and the centre too.", "Densities of states are of both spins, and are converged to about 5%, except beside narrow peaks and in dips. Those at the Fermi level are averaged over about 0.1 eV, so beside a steep edge they take in its tail.", "The rest of the states lies in shells that aren't named, such as most elements' outer s, or in no orbital, as between the atoms. Most metals' empty p shells aren't projected on, so their neighbours' counts and shares take in part of that weight."], "caution": "The crystal's structure or ground state is in some doubt; see the notes after the results.", "values": {"filled_shells": {"Pd 4d": {"electrons_per_atom": 9.3, "centre_eV": -2.61, "lower_mark_eV": -4.6, "upper_mark_eV": -0.5}, "Cu 3d": {"electrons_per_atom": 9.8, "centre_eV": -2.0, "lower_mark_eV": -3.7, "upper_mark_eV": -0.8}}, "states_at_the_fermi_level_per_eV_per_atom": 1.11, "mean_states_per_eV_per_atom_in_ranges_from_the_fermi_level": {"−1.5 to 0 eV": 1.91, "−0.3 to 0 eV": 1.46, "0 to 0.3 eV": 0.73, "0 to 1.5 eV": 0.36}, "shares_at_the_fermi_level_percent": {"Pd 4d": 85, "Cu 3d": 8, "the rest": 7}, "states_at_the_fermi_level_per_eV_per_atom_of_its_element": {"Pd 4d": 1.3, "Cu 3d": 0.31}}, "structure": {"cell": {"a": 8.642, "b": 3.796, "c": 9.779, "beta": 104.89}, "sites": [["Pd", "4i", 0.1838, 0, 0.2732], ["Pd", "4i", 0.2727, 0, 0.9093], ["Pd", "4i", 0.3668, 0, 0.5448], ["Pd", "4i", 0.4556, 0, 0.1824], ["Cu", "2a", 0, 0, 0], ["Cu", "4i", 0.0897, 0, 0.6341]], "relaxed_in": "r²SCAN", "starting_structure": "a calculated one from the Alexandria database"}, "ground_state": {"method": "r²SCAN", "program": "our DFT code", "energy_above_hull_meV_per_atom": 12, "magnetic_order": "ferromagnetic", "kind_of_order_is_decided_in_this_method": false}, "notes_on_the_results": {"notes": ["Within 1.5 eV of the Fermi level the density of states, per eV and atom and averaged over about 0.1 eV, is highest (2.33) at the lower end of that range. Within 1.5 eV of the Fermi level it is lowest (0.24) at +1.25 eV.", "The remaining notes are on the crystal's structure and ground state.", "The magnetic order is undecided, since the lowest states are too close to rank with confidence. DFT often gives a metal weak moments that the real one lacks, so this one's may not be real."]}, "run_times": {"this_property": ["Our DFT code, r²SCAN single point with density of states (11 atoms, 400 k-points, 2,527-point k-mesh for the density of states, spin-polarised): 2.1 min on 16 vCPUs (AMD EPYC)."]}}